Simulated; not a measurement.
{"reaction": "Bi(OH) → Bi + OH", "what": "Loss of OH from hydroxobismuth as a radical, in the gas", "ligands": {"OH": "hydroxo"}, "about": "Each species is calculated as one uncharged molecule in vacuum, in its lowest form found, whatever its form in a real solid, liquid or vapour. Molecules are chosen to fill series, and some have never been made.", "series": ["Loss of OH from M(OH) as a radical, in the gas", "Loss of X from BiX as a radical, in the gas", "Loss of OH from Bi(OH)ₙ as a radical, in the gas"], "method": {"program": "The DFT code, in Gaussian basis sets, with all electrons and scalar relativity (X2C).", "structures": "Shapes, conformers and spins were searched with the learned potential OrbMol-v2. The lowest few of each spin were then relaxed in PBE0-D3(BJ), which also gave the harmonic vibrations. That used x2c-TZVPPall on C and H, and the energies' basis on other atoms.", "energies": "Single points on those structures, each with a search for lower electronic states, in x2c-TZVPPall (quadruple zeta from K on) with added diffuse functions, and with no counterpoise correction. Open shells are unrestricted, and so is a singlet where that lowers it. Each species has the spin that is lowest in ωB97M-V, which is the main method. ωB97M(2) is a double hybrid.", "CCSD(T)": "On restricted Hartree–Fock orbitals, in x2c-TZVPPall, plus MP2's change on going to x2c-QZVPPall with added diffuse functions. Hf to Hg instead have cc-pwCVTZ-PP and cc-pwCVQZ-PP, with core potentials. The valence is correlated, with any shells just under it, and the rest is frozen. It isn't extrapolated to a complete basis.", "thermal_terms": "An ideal gas at 1 bar, of rigid rotors with PBE0-D3(BJ)'s unscaled harmonic vibrations. The entropy of modes under about 100 cm⁻¹ is damped by Grimme's formula. Only one conformer counts, so entropies and free energies of floppy molecules are rough. All the methods share these terms, and the spin–orbit shift.", "charges_and_bond_orders": "Intrinsic charges and spin populations come from the DFT code's own form of intrinsic atomic orbitals, and bond orders are Wiberg–Mayer indices in similar orbitals.", "spin_orbit_coupling": "Its shift is that of self-consistent two-component PBE0, in a triple-zeta basis with spin–orbit core potentials on heavy atoms. A light degenerate radical has its first-order lowering instead, and a free F, Cl or Br atom has its hydride's shift plus that lowering (an atom's from the DFT code's built-in PBE atom)."}, "check_against_measurements": "This reaction counts as unchecked, as the check had too few cases like it. On 36 measured main-group bond enthalpies (nearly all to H, halogens or alkyls, and none of them to Ga or In), ωB97M-V is off by a mean of 10 kJ/mol (3.1%), and passes the marks that were set beforehand.", "check_of_the_search": "Of 139 random reactions that were searched again, with 2.5 times the effort and other random starts, 0 of 263 species and 2 of 32 saddles came out over 4 kJ/mol lower. The largest fall in a barrier was 41 kJ/mol (13%). The reaction enthalpies moved by a mean of 0.1 kJ/mol (0.04%). That leaves out 1 whose repeat hadn't ended.", "products_less_reactants": {"enthalpy_at_298_K_kJ_per_mol": {"ωB97M-V": 264.4, "PBE0-D3(BJ)": 259.5, "r²SCAN-D4": 262.4, "ωB97M(2)": 266.3, "CCSD(T)": 255.8}, "agreement": "The 5 values agree on its sign. They span 11 kJ/mol, or 4% of ωB97M-V's.", "its_parts_kJ_per_mol": {"ωB97M-V electronic energy": 278.2, "spin–orbit shift": -9.7, "PBE0-D3(BJ) zero-point energy": -8.9, "heating to 298 K": 4.8}, "PBE0-D3(BJ)_entropy_at_298_K_J_per_mol_K": 99, "ωB97M-V_Gibbs_energy_at_1_bar_kJ_per_mol": {"298 K": 235, "500 K": 214, "700 K": 194}, "D3(BJ)_dispersion's_part_of_PBE0's_value_kJ_per_mol": 2.7}, "the_broken_bond_in_PBE0-D3(BJ)": {"ligand": "OH", "distances_Å": {"Bi–O": 2.073}, "bond_order": 0.89, "relaxed_force_constant_N_per_m": 273, "ligand's_intrinsic_charge_e": -0.46, "ligand's_Bader_charge_e": -0.58, "electronic_energy_to_part_the_unrelaxed_fragments_kJ_per_mol": 273, "their_relaxation_afterwards_kJ_per_mol": {"the rest": 0, "the ligand": 0}}, "ceilings_on_the_rate": {"method": "A rough ceiling, as no path was searched: the equilibrium constant, times the rate at which the two products would rejoin if every collision of hard spheres 5 Å across did so, and at most kT/h. A barrier to rejoining, a change of spin or the need to line up makes the real rate lower, perhaps by powers of ten. It's the forward rate alone, in the high-pressure limit, so a small molecule at a reactor's pressure can be far slower, and a surface far faster. The rates aren't checked against measurements, and an error of 10 kJ/mol changes one 8-fold at 300 °C. The methods share their entropies, whose error can be tenfold too, and isn't in the spread.", "200 °C": {"log10_of_the_rate_per_s": {"ωB97M-V": -14.0, "PBE0-D3(BJ)": -13.4, "r²SCAN-D4": -13.8, "ωB97M(2)": -14.2, "CCSD(T)": -13.0}, "spread_across_methods_in_powers_of_ten": 1.2, "in_ωB97M-V": {"set_by": "the products' parting", "ΔH_kJ_per_mol": 266, "log10_of_the_prefactor_of_exp(−ΔH/RT)_per_s": 15.4}}, "300 °C": {"log10_of_the_rate_per_s": {"ωB97M-V": -8.9, "PBE0-D3(BJ)": -8.5, "r²SCAN-D4": -8.7, "ωB97M(2)": -9.1, "CCSD(T)": -8.1}, "spread_across_methods_in_powers_of_ten": 1.0, "in_ωB97M-V": {"set_by": "the products' parting", "ΔH_kJ_per_mol": 266, "log10_of_the_prefactor_of_exp(−ΔH/RT)_per_s": 15.4}}, "400 °C": {"log10_of_the_rate_per_s": {"ωB97M-V": -5.3, "PBE0-D3(BJ)": -4.9, "r²SCAN-D4": -5.2, "ωB97M(2)": -5.5, "CCSD(T)": -4.7}, "spread_across_methods_in_powers_of_ten": 0.8, "in_ωB97M-V": {"set_by": "the products' parting", "ΔH_kJ_per_mol": 266, "log10_of_the_prefactor_of_exp(−ΔH/RT)_per_s": 15.3}}}, "species": [{"species": "Bi(OH)", "name": "hydroxobismuth", "formula": "HBiO", "spin": "triplet", "⟨S²⟩_in_ωB97M-V": 2.004, "spins_tried": ["singlet", "triplet"], "electronic_energies_of_other_low_spins_over_this_one_kJ_per_mol": {"broken-symmetry singlet (a mixture of spins, with ⟨S²⟩ = 0.98 in ωB97M-V)": {"ωB97M-V": 21.7, "PBE0-D3(BJ)": 27.5, "r²SCAN-D4": 26.3, "ωB97M(2)": 26.4}}, "starts_relaxed": {"by the learned potential": 18, "by DFT, until clearly higher": 6}, "in_PBE0-D3(BJ)": {"bonds_to_the_centre": [{"ligand": "OH", "count": 1, "distances_Å": {"Bi–O": 2.073}, "bond_order": 0.89, "relaxed_force_constant_N_per_m": 273, "ligand's_intrinsic_charge_e": -0.46}], "centre's_charge_e": {"intrinsic": 0.46, "Bader": 0.58}, "centre's_intrinsic_spin_population": 1.92, "dipole_moment_D": 1.95, "highest_filled_level_eV": -5.69, "orbital_gap_eV": 3.09, "zero_point_energy_kJ_per_mol": 31.4, "entropy_at_298_K_J_per_mol_K": 271, "strongest_harmonic_infrared_bands_[cm⁻¹,km/mol]": [[554, 93], [806, 47], [3888, 86]], "atoms_Å": "Bi 0.000 0.000 0.000; O -0.930 0.314 -1.825; H -0.444 0.938 -2.370"}}, {"species": "Bi", "name": "bismuth atom", "formula": "Bi", "spin": "quartet", "⟨S²⟩_in_ωB97M-V": 3.753, "spins_tried": ["doublet", "quartet"], "electronic_energies_of_other_low_spins_over_this_one_kJ_per_mol": {"broken-symmetry doublet (a mixture of spins, with ⟨S²⟩ = 1.76 in ωB97M-V)": {"ωB97M-V": 48.9, "PBE0-D3(BJ)": 59.1, "r²SCAN-D4": 55.4, "ωB97M(2)": 59.0}}, "in_PBE0-D3(BJ)": {"centre's_intrinsic_spin_population": 3.0, "dipole_moment_D": 0.0, "highest_filled_level_eV": -6.21, "orbital_gap_eV": 3.74, "zero_point_energy_kJ_per_mol": 0.0, "entropy_at_298_K_J_per_mol_K": 187, "atoms_Å": "Bi 0.000 0.000 0.000"}}, {"species": "OH", "name": "hydroxyl radical", "formula": "HO", "smiles": "[OH]", "spin": "doublet", "⟨S²⟩_in_ωB97M-V": 0.753}], "run_times": ["search over shapes, conformers and spins, with the learned potential OrbMol-v2, 2 runs (2 to 3 atoms): 14 to 20 s each on 4 vCPUs (AMD EPYC, Intel Xeon).", "PBE0-D3(BJ) relaxations and vibrations, in the DFT code, 3 runs (1 to 3 atoms): 5 to 174 s each on 4 vCPUs (AMD EPYC).", "single points in four functionals, with PBE0's charges and bond orders, in the DFT code, 5 runs (1 to 3 atoms): 8 to 76 s each on 4 vCPUs (AMD EPYC).", "PBE0 single points without and with spin–orbit coupling, in the DFT code, 3 runs (1 to 3 atoms): 4 to 15 s each on 4 vCPUs (AMD EPYC).", "CCSD(T) in a triple-zeta basis, and MP2 in a quadruple-zeta one, in the DFT code (3 atoms): 20 s on 8 vCPUs (AMD EPYC).", "CCSD(T) in a triple-zeta basis, and MP2 in a quadruple-zeta one, in the DFT code, 2 runs (1 to 2 atoms): 3 to 10 s each on 4 vCPUs (AMD EPYC).", "PBE0-D3(BJ) single points of the two unrelaxed fragments, in the DFT code (1 atoms): 8 s on 4 vCPUs (AMD EPYC)."]}